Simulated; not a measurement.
{"formula": "Fr2PdCl6", "space_group": "Fm-3m", "property": "band gap's change with temperature", "method": {"name": "the non-adiabatic theory of Allen, Heine and Cardona, with r²SCAN's electrons and harmonic phonons from displaced atoms in a supercell, and a learned potential's thermal expansion", "program": "VASP 6.6.1, with our DFT code for the Born charges, the electronic permittivity and the expansion's effect on the gap; UPET 0.3.1 for the learned potentials; phonopy 4.13.0 to test the phonons; and our own scripts for the force constants, the longest polar waves, Fröhlich's estimate and the expansion", "known_error": "In our tests on tetrahedral group IV, III–V and II–VI semiconductors, 12 slopes near 300 K were typically 12% off measurement, mostly too gentle, and 15 zero-point shifts 40% off (most against the values in Miglio et al., arXiv:2011.12765), mostly too large in size, but other crystals may err far more: in LiH the method missed nearly all of the gap's measured fall from 0 to 300 K."}, "notes": ["Each shift, and each change of the cell, is from the static crystal, whose atoms are at rest. A band edge's shift is positive upward in energy. The edges' wave vectors are the ground state's, and a real or warm crystal may order its valleys otherwise. Excitons, spin–orbit coupling and the phonons' anharmonicity are left out.", "The thermal expansion is by the quasi-harmonic approximation to first order, in the learned potential PET-MAD, on a structure that the potential relaxed and DFT didn't. Its strains are put on the cell that is given, and DFT gives their effect on the gap.", "Such potentials' expansions are typically 10 to 20% off measurement, and sometimes far more.", "Of the learned potentials that we use for expansion, no other suits all its elements, to check it by.", "The phonons were calculated in one supercell, of 72 atoms and with one wave vector for its electrons, and interpolated to a mesh of 12×12×12, with a correction for longer polar waves.", "A broadening of the levels by 20 meV leaves the polar phonons' part of the slope unsure by about 20%, and usually too steep.", "With Fr, spin–orbit coupling can change an edge and its shift.", "The vibrations are calculated without rVV10, in the cell that was relaxed with it.", "Fröhlich's binding, αħω, is what the field of the polar phonons alone would give a carrier at its band edge, and is only for comparison. Its mass is the square of the mean of √m over directions and over the edge's bands, a polar phonon's energy from the edge.", "The gap at 300 K is the ground state's gap without spin–orbit coupling plus the shift, so it has that gap's error.", "The remaining notes are on the crystal's structure and ground state.", "Nearly all the compounds of Fr from which the hull is built are copies of like elements' compounds, so a missing competing phase is likelier than usual.", "In our tests on compounds of Rh, Ir, Pd, Pt or Au with oxygen or a halogen, the gap in r²SCAN+rVV10 was typically 30 to 50% narrower than HSE06's, which may itself be too wide."], "caution": "Some of these results are doubtful; see the notes after them.", "values": {"slope_at_300_K_meV_per_K": -1.18, "zero_point_shift_meV": -195, "shift_at_300_K_meV": -457, "change_from_0_to_300_K_meV": -262, "band_gap_at_300_K_in_r²SCAN+rVV10_eV": 1.15, "by_vibrations_at_a_fixed_lattice": {"slope_at_300_K_meV_per_K": -1.34, "zero_point_shift_meV": -204, "shift_at_300_K_meV": -510}, "by_thermal_expansion": {"slope_at_300_K_meV_per_K": 0.16, "zero_point_shift_meV": 9, "shift_at_300_K_meV": 52}, "valence_edge_at_a_fixed_lattice": {"at": "Γ", "slope_at_300_K_meV_per_K": 0.71, "zero_point_shift_meV": 93, "shift_at_300_K_meV": 265}, "conduction_edge_at_a_fixed_lattice": {"at": "X", "slope_at_300_K_meV_per_K": -0.64, "zero_point_shift_meV": -111, "shift_at_300_K_meV": -244}, "frohlich_coupling": {"hole": 6.2, "electron": 3.3}, "frohlich_binding_meV": {"hole": 81, "electron": 44}, "frohlich_mass_m_e": {"hole": 3.4, "electron": 0.98}, "mean_electronic_permittivity": 3.3, "mean_static_permittivity": 5.0, "mean_polar_phonon_meV": 13, "mean_phonon_meV": 19, "rms_displacement_along_one_axis_pm": {"Cl": {"0 K": 6.1, "300 K": 15.1}, "Pd": {"0 K": 4.0, "300 K": 12.5}, "Fr": {"0 K": 4.2, "300 K": 14.8}}, "volume_change_in_a_learned_potential_percent": {"0 K": 0.54, "300 K": 3.28}}, "structure": {"cell": {"a": 10.297}, "sites": [["Fr", "8c", 0.25, 0.25, 0.25], ["Pd", "4a", 0, 0, 0], ["Cl", "24e", 0.2269, 0, 0]], "relaxed_in": "r²SCAN+rVV10", "starting_structure": "a guess, made by putting other elements into another crystal's structure, with its cell estimated from like compounds, by learned potentials and a fit to DFT's volumes"}, "ground_state": {"method": "r²SCAN+rVV10", "program": "our DFT code", "energy_above_hull_meV_per_atom": 0, "band_gap_eV": 1.6, "band_gap_with_spin_orbit_eV": 1.57, "magnetic_order": "none"}, "notes_on_the_results": {"notes": ["Halving that mesh moves the shifts at 0 and 300 K by 25 and 17 meV, and the slope by 0.16 meV/K.", "A hole couples so strongly that it may well trap itself, which this theory leaves out.", "In VASP's runs for the vibrations, the gap between the wave vectors of the ground state's edges is 1.63 eV before any shift."]}, "run_times": {"this_property": ["Our DFT code, r²SCAN single point (9 atoms, 4×4×4 k-mesh): 5 s on 4 vCPUs (Intel Xeon).", "Our DFT code, r²SCAN DFPT permittivity and Born charges with their ground state (9 atoms, 4×4×4 k-mesh, 4×4×4 k-mesh for the field's response in a reduced basis): 2.1 min on 4 vCPUs (Intel Xeon).", "The learned potential PET-MAD, relaxation, and quasi-harmonic phonons in supercells (9-atom unit cell): 48 s on 4 vCPUs (AMD EPYC).", "Our DFT code, r²SCAN+rVV10 single point, 4 runs (9 atoms, 5×5×5 k-mesh): 13 s each on 4 vCPUs (Intel Xeon), summing to 52 s.", "Our DFT code, r²SCAN+rVV10 single point with band energies, 4 runs (9 atoms, bands at 9 k-points): from 11 s (3×3×3 k-mesh) to 12 s (4×4×4 k-mesh) on 4 vCPUs (Intel Xeon), summing to 46 s."]}}